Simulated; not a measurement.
{"formula": "CoZn2", "space_group": "Cmcm", "property": "magnetic ground state among collinear orders", "method": {"name": "r²SCAN", "program": "dft", "known_error": "On metals of V to Ni other than oxides and halides in our tests, it told rightly whether a magnet has a net moment or is an antiferromagnet in 82 of 96, made strong magnets' net moments 14% too large on average, and gave moments to 13 of 22 that have no magnetic order. Its competing phases and elements may have used any of our builds. Put on one zero, their energies agreed within 0.13 meV per atom in nine of ten, but about one magnetic run in fifty ended in another state."}, "notes": ["The moments are spins alone, and a site's is that within a sphere whose radius is about 0.4 of its atom's shortest bond.", "r²SCAN puts the magnetic metals Cr, Fe and Co too low in energy beside many of their compounds, so one that has been made can seem unstable, most of all where that element is among its competing phases.", "Plain r²SCAN's moments in the antiferromagnetic metals that we tested were about right where the measured ones are large, but 1 to 2 μB too high where those are about 2 μB or less. Plain r²SCAN also gives moments, small or large, to many metals that have no magnetic order."], "caution": "Some of these results are doubtful; see the notes after them.", "structure": {"cell": {"a": 2.556, "b": 13.703, "c": 4.25}, "sites": [["Co", "4c", 0, 0.1149, 0.25], ["Zn", "4c", 0, 0.4479, 0.25], ["Zn", "4c", 0, 0.7798, 0.25]], "relaxed_in": "r²SCAN", "starting_structure": "a calculated one from the Open Quantum Materials Database"}, "values": {"magnetic_order": "antiferromagnetic", "kind_of_order_is_decided_in_this_method": true, "net_moment_μB_per_formula_unit": 0.0, "site_moments_μB": {"Co": [1.54, -1.54]}, "list_of_orders": [{"order": "the ground state's order (spins opposed in none of the Co–Co pairs at 2.54 Å, half at 3.81 Å and none at 6.98 Å)", "energy_meV_per_magnetic_atom": -48}, {"order": "spins opposed in none of the Co–Co pairs at 2.54 Å, all at 3.81 Å and none at 6.98 Å", "energy_meV_per_magnetic_atom": -39}, {"order": "spins opposed in none of the Co–Co pairs at 2.54 Å, half at 3.81 Å and half at 6.98 Å", "energy_meV_per_magnetic_atom": -37}, {"order": "spins opposed in none of the Co–Co pairs at 2.54 Å, half at 3.81 Å and all at 6.98 Å", "energy_meV_per_magnetic_atom": -31}, {"order": "parallel spins", "energy_meV_per_magnetic_atom": 0}, {"order": "spins opposed in all of the Co–Co pairs at 2.54 Å, none at 3.81 Å and half at 6.98 Å", "energy_meV_per_magnetic_atom": 188}]}, "ground_state": {"method": "r²SCAN", "program": "dft", "energy_above_hull_meV_per_atom": 74}, "notes_on_the_results": {"notes": ["By their coarse meshes of k-points, the list's energies can be several meV off.", "Spins are parallel out to 2.56 Å, and opposed in half of the Co–Co pairs at 3.80 Å and in all at 4.25 Å. The spins form (001) layers 2.1 Å apart, two up and two down.", "This is the lowest state found from 17 collinear starts. The list's distances and energies, per Co, are from rougher runs with fewer k-points, on the structure relaxed from parallel spins. With the two compared states relaxed and with the full k-points, this state lies 50 meV per Co below parallel spins. The list leaves out further states, from −21 up.", "In its magnetic order, a distortion shifts atoms by up to 0.03 Å, which is averaged out in the structure that is given."]}}